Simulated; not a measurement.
{"fragment": "CH2CH2I", "formula": "C2H4I", "covered_by": "(MeCp)*, 3 in the cell, or 1.9 a nm²", "abbreviations": {"MeCp": "methylcyclopentadienyl, C6H7"}, "face": "Ir(111)", "about": "Part of a network of reactions for the thermal atomic layer deposition of Ir on itself. The slab was cut from the crystal at rev-vdW-DF2's lattice (a = 3.859 Å), and is 11.1 Å thick, with its lowest 67% of atoms held. In rev-vdW-DF2's tests of this slab with Cl, CO and an adatom, a finer k-mesh than the energies' moved an energy of adsorption by up to 0.02 eV (1.0%), a wider cell (where the site was the same) by 0.05 eV (2.3%), and more held layers by 0.06 eV (2.9%), where the percentages are of those energies' mean size.", "method": "Plane-wave PAW DFT in our DFT code. rev-vdW-DF2 made the structures and vibrations, from starts that learned potentials proposed, and r²SCAN+rVV10, optB88-vdW and RPBE are single points on those structures. optB88-vdW is close kin to rev-vdW-DF2, so their agreement shows little. RPBE has no dispersion, so it binds large fragments too weakly, to the slab and to each other. A star marks what is adsorbed. Energies are electronic, with no zero-point energy unless they say so. PET-MAD ran with D3 dispersion. The slab is Ir150, with its lowest 100 atoms held, in a cell of 1.61 nm² by 27.5 Å, with a dipole correction. Its k-mesh is 2×2 shifted for structures and 3×3 shifted for energies, which are extrapolated from a Gaussian smearing of 0.2 eV. Each energy had a search for lower electronic states. rev-vdW-DF2's also tested for a magnet, and the other methods have spin only where it found one. In a bond or a structure the slab's atoms are marked (s) and the layer's (l), and z is from the slab's highest atom under the layer alone. Atoms count as bonded within 1.22 times the sum of their covalent radii plus 0.1 Å, and hollows of different stacking aren't told apart. Wavenumbers are with the slab held still, so by the reduced mass the stretch of a bond to one of its atoms is too low, by up to about half where that atom is much the lighter. The layer is held still too, so the stretch of a heavy atom's bond to one of its light atoms can be several times too low. The layer's copies are spectators, and whatever the equation names is added to them. Every structure has that same count, which stay whole on the slab but are arranged anew, and its energy is taken against the layer alone, as its own search arranged it, which needn't be the lowest way. What is added can squeeze the spectators into the rest of a small cell, which can cost more than on a wide face at this coverage. Only a metal atom that is added, bare or in a complex, may bond to spectators, and not if one of its ligands is their like. Any other bond to one counts as another species, and so as another step. Whether such a layer would form, or last at a process's temperature, isn't tested here.", "the_layer_alone_in_rev-vdW-DF2": {"copies_by_their_bonds": {"C to 1 Ir (×5)": 3}}, "known_errors": ["Against 9 binding energies of H, O and small molecules on Ru, Rh and Ir, derived from measurements, the mean absolute error was 0.33 eV (29% of the mean size) in rev-vdW-DF2, 0.49 (43%) in r²SCAN+rVV10, 0.33 (29%) in optB88-vdW and 0.29 (25%) in RPBE. In rev-vdW-DF2, all of them were too strong. RPBE's error is mostly that of NH₃ and two alkanes, which it binds too weakly or not at all. In rev-vdW-DF2, 7 differences between them of over 0.2 eV (0.61 on average) were 25% off, and 100% had the right sign. So rev-vdW-DF2 missed our pass mark (0.2 eV and 25%, with differences under 50% off and 85% right in sign). Trends between faces are barely tested. No measured case had a halogen, a precursor or a large ligand, or was on Mo or a compound.", "That check is of clean faces. Among spectators only two values were checked, water's binding among O on Ru and CO's barrier to burning among O on Rh (with 0.44 of a layer, against the measured 0.5), and the mean absolute error was 0.18 eV (20% of the mean size) in rev-vdW-DF2, 0.33 (37%) in r²SCAN+rVV10, 0.18 (21%) in optB88-vdW and 0.27 (30%) in RPBE. These are too few for a pass.", "A lower arrangement may exist. A fragment that is no step's reactant has seldom had such a start.", "Of 161 random states and tops on covered faces, a search twice as long from another seed found one lower by over 0.1 eV for 29 (18%), by 1.12 eV at most, and only a higher one for 25. It found one for 1 of the 2 that had none.", "In 14 random cases with no spin in the narrower cells, VASP's r²SCAN+rVV10 gave the saddles' heights over their two ends within 0.008 eV of this program's on average (1.0% of their mean size), and 0.04 eV at worst."], "search": "The learned potential PET-MAD relaxed 73 starts, and then 32 changes to the lowest. Some were set aside, as it broke up (17 starts); it bonded to a spectator (4 starts); a spectator broke up (1 start). Another learned potential relaxed the lowest again. DFT relaxed 4 of the proposed structures.", "reaction": "2 CH4(g) + HI(g) → CH2CH2I* + 2.5 H2(g)", "its_energy_eV": {"covered": {"rev-vdW-DF2": 0.69, "r²SCAN+rVV10": 0.63, "optB88-vdW": 0.61, "RPBE": 2.39, "range": "1.78 eV, 165% of their mean size (0.08 eV without RPBE)", "signs": "agree"}, "clean": {"rev-vdW-DF2": 0.41, "r²SCAN+rVV10": 0.33, "optB88-vdW": 0.4, "RPBE": 1.79}}, "rise_from_the_clean_face_eV": {"rev-vdW-DF2": 0.28, "r²SCAN+rVV10": 0.3, "optB88-vdW": 0.21, "RPBE": 0.6, "range": "0.39 eV, 112% of their mean size (0.09 eV without RPBE)", "signs": "agree"}, "in_rev-vdW-DF2": {"bonded": "C to 1 Ir; I to 1 Ir", "bonded_on_the_clean_face": "C to 1 Ir; I to 1 Ir", "bonds_to_the_slab_Å": {"C1–Ir(s)": [2.13], "I7–Ir(s)": [2.67]}, "own_bonds_Å": {"C1–H2": 1.1, "C1–H3": 1.11, "C1–C4": 1.5, "C4–H5": 1.1, "C4–H6": 1.1, "C4–I7": 2.22}, "bader_charge_e": -0.01, "bader_charges_e": {"C1": -0.1, "H2": -0.0, "H3": 0.0, "C4": -0.12, "H5": 0.02, "H6": 0.04, "I7": 0.15}, "work_function_eV": {"the_layer_alone": 4.01, "with_it": 3.74}, "wavenumbers_cm-1": "32 59 98 109 205 294 408 466 659 791 978 1001 1030 1121 1204 1366 1377 2883 2924 2946 2997", "to_the_nearest_spectators_Å": ["H3–H(l) 2.26", "H6–H(l) 2.87", "I7–H(l) 3.41"], "structure_Å": "C1 0.00 0.00 2.08; H2 0.06 -1.05 2.41; H3 0.97 0.47 2.31; C4 -1.02 0.74 2.89; H5 -0.91 0.63 3.98; H6 -1.13 1.80 2.60; I7 -3.06 -0.07 2.52; Ir(s) -0.16 0.04 -0.04; Ir(s) -2.92 0.04 -0.14; H(l) 3.07 1.27 2.56; H(l) -0.46 4.58 2.56; H(l) -5.56 2.25 2.58"}, "notes": ["Some of the clean face's values are from a cell of another width."], "run_times": ["a search for a fragment's layers with the learned potential PET-MAD (241 atoms): 2,875 s on 16 vCPUs (AMD EPYC).", "anneals by molecular dynamics, and relaxations with a learned potential, and not DFT (189 atoms): 151 s on one shared H100.", "relaxations with a learned potential, and not DFT, 2 runs (189 to 196 atoms): 2 s each on one shared H100.", "rev-vdW-DF2 relaxation of a slab in our DFT code, 8 runs (189 to 196 atoms): 233 to 546 s each on 16 vCPUs (AMD EPYC, Intel Xeon).", "a run of our DFT code that needed more memory, 3 runs (189 to 196 atoms): 253 to 425 s each on 16 vCPUs (AMD EPYC, Intel Xeon).", "rev-vdW-DF2 single point on a slab in our DFT code, with a search for lower electronic states, 3 runs (189 to 196 atoms): 731 to 916 s each on 32 vCPUs (AMD EPYC).", "a search for a fragment's poses with the learned potential PET-MAD (157 atoms): 565 s on 16 vCPUs (AMD EPYC).", "a search for a fragment's poses among spectators with the learned potential PET-MAD (196 atoms): 1,127 s on 16 vCPUs (Intel Xeon).", "r²SCAN+rVV10 single point on a slab in our DFT code, with a search for lower electronic states, 2 runs (189 to 196 atoms): 720 to 792 s each on 16 vCPUs (AMD EPYC).", "optB88-vdW single point on a slab in our DFT code, with a search for lower electronic states, 2 runs (189 to 196 atoms): 205 to 238 s each on 16 vCPUs (AMD EPYC).", "RPBE single point on a slab in our DFT code, with a search for lower electronic states, 2 runs (189 to 196 atoms): 168 to 256 s each on 16 vCPUs (AMD EPYC).", "rev-vdW-DF2 single point on a slab in our DFT code, with a search for lower electronic states (189 atoms): 169 s on 16 vCPUs (AMD EPYC).", "rev-vdW-DF2 force constants of an adsorbate by finite differences in our DFT code, 2 runs (196 atoms): 914 to 2,137 s each on 16 vCPUs (AMD EPYC, Intel Xeon)."]}